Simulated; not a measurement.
{"formula": "Sr3GeS4", "space_group": "Pmn2_1", "property": "large polarons", "method": {"name": "r²SCAN+rVV10, by Fröhlich's model and Feynman's solution of it, from the band masses, the Born charges and the vibrations at Γ, with the response to a field in r²SCAN", "program": "dft", "known_error": "In our tests on six simple semiconductors and halides, the electrons' coupling lay within 20% of the value that follows from measurements in five (listed by Devreese, arXiv:cond-mat/0004497) and was half of it in CuCl (whose measured phonon we took from memory), and holes, edges of d or f bands and compounds of Pb, Bi or Po weren't tested."}, "notes": ["Masses are in electron masses, at the polar phonons' energy from each band edge, and α is the Fröhlich coupling. The model leaves out short-range forces, which can trap a carrier whatever its α.", "Here k is in the reciprocal vectors of the cell that is given.", "The remaining notes are on the crystal's structure and ground state.", "The gap in r²SCAN+rVV10 is typically 20 to 30% too narrow, by our tests."], "caution": "Some of these results are doubtful; see the notes after them.", "values": {"electron_frohlich_coupling": null, "electron_polaron_binding_meV": null, "electron_polaron_mass_m_e": null, "hole_frohlich_coupling": null, "hole_polaron_binding_meV": null, "hole_polaron_mass_m_e": null, "mean_longitudinal_polar_phonon_meV": null}, "structure": {"cell": {"a": 11.847, "b": 5.963, "c": 5.966}, "sites": [["Sr", "2a", 0, 0.2444, 0], ["Sr", "4b", 0.2499, 0.249, 0.4967], ["Ge", "2a", 0, 0.7767, 0.4672], ["S", "2a", 0, 0.1764, 0.4975], ["S", "2a", 0, 0.7471, 0.068], ["S", "4b", 0.2487, 0.7496, 0.4949]], "relaxed_in": "r²SCAN+rVV10", "starting_structure": "a calculated one from the Alexandria database"}, "ground_state": {"method": "r²SCAN+rVV10", "program": "dft", "energy_above_hull_meV_per_atom": 56, "magnetic_order": "none"}, "notes_on_the_results": {"notes": ["A polar vibration is so soft that the coupling depends on small errors in the forces. The lowest polar one lies at 15 cm⁻¹, and its kinetic energy is 69% Ge and 22% S. Adding (2.5 meV)² to the square of each vibration's energy changes the coupling by more than our limit of 8%.", "ε∞ is 5.21 and ε₀ is too large to be sure of, and 1/ε∞ − 1/ε₀, as a mean over directions, is 0.169. The longitudinal polar modes that screen most lie between 4 and 39 meV. One mean stands for them only roughly. Of all this, only ε∞ counts as a value.", "Electrons, at the zone-boundary point k = (0.5, 0.5, 0.5): the conductivity mass is 0.38, and α uses ⟨√m⟩² = 0.48, over 2 bands. Summed over the polar modes, α is 3.58, and with a mean phonon of 18 meV the length √(ħ/2mω) is 20.8 Å. The polaron is bound by 68.9 meV, and its mass is 1.4. With the band's anisotropy, the coupling is taken to add to the polaron's mass as α = 4.88 would in a round band. The bands' mixing, which is left out, would make the polaron heavier. By direction and band, the masses run from about 0.22 to 4.1 or more, so one mass stands for them only roughly. None of these numbers for the electrons counts as a value, since they rest on that soft vibration.", "Holes, at the zone-boundary point k = (0.5, 0.5, 0.5): the conductivity mass is 0.57, and α uses ⟨√m⟩² = 0.62, over 2 bands. Summed over the polar modes, α is 4.08, and with a mean phonon of 18 meV the length √(ħ/2mω) is 18.6 Å. The polaron is bound by 77.4 meV, and its mass is 1.8. With the band's anisotropy, the coupling is taken to add to the polaron's mass as α = 4.50 would in a round band. The bands' mixing, which is left out, would make the polaron heavier. By direction and band, the masses run from about 0.38 to 1.5 or more, so one mass stands for them only roughly. None of these numbers for the holes counts as a value, since they rest on that soft vibration.", "The lowest vibration at Γ, at 15 cm⁻¹, is too near zero to tell whether the crystal would distort.", "The stiffness against its softest strain is too small, or too uncertain, to tell whether the structure is mechanically stable."]}, "run_times": {"this_property": ["r²SCAN+rVV10 finite-difference Γ-point phonons with their ground state (16 atoms, 48 k-points): 2.2 min on 16 vCPUs (AMD EPYC).", "r²SCAN DFPT permittivity and Born charges with their ground state (16 atoms, 48 k-points, further k-points of its own for the field's response): 51 s on 16 vCPUs (AMD EPYC).", "r²SCAN+rVV10 single point with band energies (16 atoms, 24 k-points, bands at 56 k-points): 16 s on 16 vCPUs (AMD EPYC).", "r²SCAN+rVV10 single point with band energies, 2 runs (16 atoms, 24 k-points): 29 s (bands at 4 k-points) and 32 s (bands at 8 k-points) on 4 vCPUs (Intel Xeon).", "Together these used 57 vCPU-minutes."]}}